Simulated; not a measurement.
{"series": "exchange with a surface group, as the reaction changes (crystal: AlN; face: (0001); cover of the other sites: H; at a surface Al atom, with one top atom in four uncovered)", "what_changes": "the reaction", "about": "These values are gathered from the members' own records, and the series may have further members that aren't given here. A pair of members is compared in the methods that have both. The methods disagree on it if two put it in opposite orders, each by more than any stated margin, and it's otherwise too close to tell if one is within that margin. Signs are counted likewise. A percentage is null where the mean size is within the margin. Agreement between methods doesn't show that they're right.", "quantities": [{"quantity": "the barrier from the lowest earlier minimum on the surface to the saddle, in eV"}, {"quantity": "the largest rise on the whole way from the reactants to the products, any desorption included, in eV"}, {"quantity": "the saddle's energy from the gas, in eV"}, {"quantity": "the reaction energy, in eV", "methods_and_checks": ["Plane-wave PAW DFT on slabs in the DFT code, with no zero-point terms. A learned potential proposed the structures, r²SCAN+rVV10 converged them, and any other method is a single point on those. This sort of step hasn't been checked against measurements. Where 17 of our saddles' energies from the gas were set against experiments, mostly for small molecules on silicon and metals, r²SCAN+rVV10 was off by 0.38 eV on average (70% of their mean size), and too low in 16. On the same structures the error was 0.30 eV (55%) in rev-vdW-DF2, 0.28 eV (51%) in RPBE. RPBE has no dispersion term, so can put a state that dispersion binds, as it does a large adsorbed molecule, far too high. The methods' agreement is therefore also counted without it."], "members": [{"member": "Al(CH₃)₃(g) + H* → Al(CH₃)₂* + CH₄(g)", "note": "Its own record says why its value may be off, so it's left out here."}, {"member": "AlCl₃(g) + H* → AlCl₂* + HCl(g)", "note": "Its own record lists a doubt.", "r²SCAN+rVV10": -0.39, "HSE06-D3(BJ)": -0.76, "rev-vdW-DF2": -0.39, "RPBE": 0.1, "ωB97M-V": -0.4}, {"member": "Ga(CH₃)₃(g) + H* → Ga(CH₃)₂* + CH₄(g)", "note": "Other bonds changed too, so its value isn't this step's."}, {"member": "Ga(C₂H₅)₃(g) + H* → Ga(C₂H₅)₂* + C₂H₆(g)", "note": "Its own record lists a doubt.", "r²SCAN+rVV10": -1.94, "HSE06-D3(BJ)": -2.15, "rev-vdW-DF2": -1.75, "RPBE": -0.99, "ωB97M-V": -1.88}, {"member": "GaCl₃(g) + H* → GaCl₂* + HCl(g)", "note": "Other bonds changed too, so its value isn't this step's."}, {"member": "GeH₄(g) + H* → GeH₃* + H₂(g)", "r²SCAN+rVV10": -0.77, "HSE06-D3(BJ)": -0.92, "rev-vdW-DF2": -0.77, "RPBE": -0.36, "ωB97M-V": -0.76}, {"member": "In(CH₃)₃(g) + H* → In(CH₃)₂* + CH₄(g)", "note": "Other bonds changed too, so its value isn't this step's."}, {"member": "Mg(C₅H₅)₂(g) + H* → MgC₅H₅* + C₅H₆(g)", "note": "Other bonds changed too, so its value isn't this step's."}, {"member": "SiH₄(g) + H* → SiH₃* + H₂(g)", "r²SCAN+rVV10": -0.39, "HSE06-D3(BJ)": -0.56, "rev-vdW-DF2": -0.39, "RPBE": -0.01, "ωB97M-V": -0.35}], "agreement": {"margin": 0.03, "all methods but RPBE": {"on_each_member's_sign": {"agree": 4, "disagree": 0}, "on_each_pair's_order": {"agree": 5, "disagree": 0, "too_close_to_tell": 1}}, "all methods": {"on_each_member's_sign": {"agree": 2, "disagree": 1, "too_close_to_tell": 1}, "on_each_pair's_order": {"agree": 5, "disagree": 1}}, "HSE06-D3(BJ) against r²SCAN+rVV10": {"on_each_member's_sign": {"agree": 4, "disagree": 0}, "on_each_pair's_order": {"agree": 5, "disagree": 0, "too_close_to_tell": 1}, "mean_difference": -0.225, "mean_absolute_difference_as_percent_of_the_mean_size": 25.8, "mean_absolute_difference_in_changes_between_members_as_percent_of_their_mean_size": 13.9}, "rev-vdW-DF2 against r²SCAN+rVV10": {"on_each_member's_sign": {"agree": 4, "disagree": 0}, "on_each_pair's_order": {"agree": 5, "disagree": 0, "too_close_to_tell": 1}, "mean_difference": 0.0475, "mean_absolute_difference_as_percent_of_the_mean_size": 5.4, "mean_absolute_difference_in_changes_between_members_as_percent_of_their_mean_size": 11.3}, "ωB97M-V against r²SCAN+rVV10": {"on_each_member's_sign": {"agree": 4, "disagree": 0}, "on_each_pair's_order": {"agree": 5, "disagree": 0, "too_close_to_tell": 1}, "mean_difference": 0.025, "mean_absolute_difference_as_percent_of_the_mean_size": 3.4, "mean_absolute_difference_in_changes_between_members_as_percent_of_their_mean_size": 4.8}, "RPBE against r²SCAN+rVV10": {"on_each_member's_sign": {"agree": 2, "disagree": 1, "too_close_to_tell": 1}, "on_each_pair's_order": {"agree": 5, "disagree": 0, "too_close_to_tell": 1}, "mean_difference": 0.557, "mean_absolute_difference_as_percent_of_the_mean_size": 63.9, "mean_absolute_difference_in_changes_between_members_as_percent_of_their_mean_size": 35.6}}}, {"quantity": "the adsorption energy, in eV", "methods_and_checks": ["Plane-wave PAW DFT on slabs in the DFT code, with no zero-point terms. A learned potential proposed the structures, r²SCAN+rVV10 converged them, and any other method is a single point on those. This sort of step hasn't been checked against measurements. Where 17 of our saddles' energies from the gas were set against experiments, mostly for small molecules on silicon and metals, r²SCAN+rVV10 was off by 0.38 eV on average (70% of their mean size), and too low in 16. On the same structures the error was 0.30 eV (55%) in rev-vdW-DF2, 0.28 eV (51%) in RPBE. RPBE has no dispersion term, so can put a state that dispersion binds, as it does a large adsorbed molecule, far too high. The methods' agreement is therefore also counted without it."], "members": [{"member": "AlCl₃(g) + H* → AlCl₂* + HCl(g)", "note": "Its own record lists a doubt. In its adsorbed state a bond of the surface's own has already changed.", "r²SCAN+rVV10": -3.11, "HSE06-D3(BJ)": -3.33, "rev-vdW-DF2": -2.79, "RPBE": -1.64, "ωB97M-V": -3.14}, {"member": "GaCl₃(g) + H* → GaCl₂* + HCl(g)", "note": "Its own record lists a doubt.", "r²SCAN+rVV10": -2.17, "HSE06-D3(BJ)": -2.34, "rev-vdW-DF2": -1.93, "RPBE": -1.04, "ωB97M-V": -2.16}, {"member": "GeH₄(g) + H* → GeH₃* + H₂(g)", "r²SCAN+rVV10": -0.96, "HSE06-D3(BJ)": -1.07, "rev-vdW-DF2": -0.89, "RPBE": -0.37, "ωB97M-V": -1.0}, {"member": "Mg(C₅H₅)₂(g) + H* → MgC₅H₅* + C₅H₆(g)", "note": "Its own record lists a doubt. Its barrier is out of a deeper well, in which a bond has already changed.", "r²SCAN+rVV10": -1.69, "HSE06-D3(BJ)": -1.96, "rev-vdW-DF2": -1.57, "RPBE": -0.19}, {"member": "SiH₄(g) + H* → SiH₃* + H₂(g)", "r²SCAN+rVV10": -0.91, "HSE06-D3(BJ)": -1.0, "rev-vdW-DF2": -0.84, "RPBE": -0.32, "ωB97M-V": -0.95}], "agreement": {"margin": 0.03, "all methods but RPBE": {"on_each_member's_sign": {"agree": 5, "disagree": 0}, "on_each_pair's_order": {"agree": 10, "disagree": 0}}, "all methods": {"on_each_member's_sign": {"agree": 5, "disagree": 0}, "on_each_pair's_order": {"agree": 8, "disagree": 2}}, "HSE06-D3(BJ) against r²SCAN+rVV10": {"on_each_member's_sign": {"agree": 5, "disagree": 0}, "on_each_pair's_order": {"agree": 10, "disagree": 0}, "mean_difference": -0.172, "mean_absolute_difference_as_percent_of_the_mean_size": 9.7, "mean_absolute_difference_in_changes_between_members_as_percent_of_their_mean_size": 8.4}, "rev-vdW-DF2 against r²SCAN+rVV10": {"on_each_member's_sign": {"agree": 5, "disagree": 0}, "on_each_pair's_order": {"agree": 10, "disagree": 0}, "mean_difference": 0.164, "mean_absolute_difference_as_percent_of_the_mean_size": 9.3, "mean_absolute_difference_in_changes_between_members_as_percent_of_their_mean_size": 11.9}, "ωB97M-V against r²SCAN+rVV10": {"on_each_member's_sign": {"agree": 4, "disagree": 0}, "on_each_pair's_order": {"agree": 6, "disagree": 0}, "mean_difference": -0.025, "mean_absolute_difference_as_percent_of_the_mean_size": 1.7, "mean_absolute_difference_in_changes_between_members_as_percent_of_their_mean_size": 2.0}, "RPBE against r²SCAN+rVV10": {"on_each_member's_sign": {"agree": 5, "disagree": 0}, "on_each_pair's_order": {"agree": 8, "disagree": 2}, "mean_difference": 1.06, "mean_absolute_difference_as_percent_of_the_mean_size": 59.7, "mean_absolute_difference_in_changes_between_members_as_percent_of_their_mean_size": 48.1}}}]}